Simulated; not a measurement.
{"formula": "BaZn2Al6", "space_group": "P4/mmm", "property": "orbital make-up of the electronic states", "method": {"name": "r²SCAN, with Löwdin's projections of the states", "program": "our DFT code", "known_error": "In our tests on 61 crystals, our DFT code and VASP agreed within 0.05 eV on a centre and 1 point on a share nine times in ten, but another choice of orbitals often changes a share by 10 to 60% of itself, and typically moves a centre by 0.1 eV, or by 0.3 for an early metal's d and 0.7 for a metal's p."}, "notes": ["Our DFT code projects the states on free atoms' orbitals, made orthogonal by Löwdin's method, and our own script averages over energy, so counts and shares are approximate.", "A shell's centre is the mean energy of the middle 80% of its filled states, over all its element's atoms, and its marks are the means around their 10% and 90% points. Its count includes its share of the bonds, so a formally empty shell has one too.", "In our tests against measurement (in arXiv:1505.05245 and arXiv:2007.11150), r²SCAN put the d states of Zn and Cd 1.6 to 3.2 eV too high.", "Energies are from the Fermi level, and states are counted down to −17 eV. A shell may have gaps between its marks, so its centre is a mean and needn't be a level. Weight in a distant band can pull a mark far out, and the centre too.", "Densities of states are of both spins, and are converged to about 5%, except beside narrow peaks and in dips. Those at the Fermi level are averaged over about 0.1 eV, so beside a steep edge they take in its tail.", "The rest of the states lies in shells that aren't named, such as most elements' outer s, or in no orbital, as between the atoms. Most metals' empty p shells aren't projected on, so their neighbours' counts and shares take in part of that weight.", "The empty d shell of Ba is projected on for the shares, and not for the counts.", "The d shell of Ba is wide enough to take in part of the neighbours' states, so its weight at the Fermi level can be too high.", "These states are calculated without spin–orbit coupling, which would split Ba 5p."], "structure": {"cell": {"a": 4.706, "c": 8.068}, "sites": [["Ba", "1a", 0, 0, 0], ["Zn", "2h", 0.5, 0.5, 0.1591], ["Al", "1b", 0, 0, 0.5], ["Al", "1d", 0.5, 0.5, 0.5], ["Al", "4i", 0, 0.5, 0.3232]], "relaxed_in": "r²SCAN", "starting_structure": "a calculated one from the Alexandria database"}, "values": {"filled_shells": {"Ba 5p": {"electrons_per_atom": 5.9, "centre_eV": -13.6, "lower_mark_eV": -13.7, "upper_mark_eV": -12.8}, "Zn 3d": {"electrons_per_atom": 10.0, "centre_eV": -7.71, "lower_mark_eV": -8.0, "upper_mark_eV": -7.4}, "Al 3p": {"electrons_per_atom": 2.3, "centre_eV": -3.91, "lower_mark_eV": -8.6, "upper_mark_eV": -0.8}}, "states_at_the_fermi_level_per_eV_per_atom": 0.33, "mean_states_per_eV_per_atom_in_ranges_from_the_fermi_level": {"−1.5 to 0 eV": 0.33, "−0.3 to 0 eV": 0.32, "0 to 0.3 eV": 0.26, "0 to 1.5 eV": 0.4}, "shares_at_the_fermi_level_percent": {"Al 3p": 52, "Ba 5d": 9, "Zn 3d": 1, "the rest": 38}, "states_at_the_fermi_level_per_eV_per_atom_of_its_element": {"Ba 5d": 0.27, "Zn 3d": 0.01, "Al 3p": 0.26}}, "ground_state": {"method": "r²SCAN", "program": "our DFT code", "energy_above_hull_meV_per_atom": 65, "magnetic_order": "none"}, "notes_on_the_results": {"notes": ["Within 1.5 eV of the Fermi level the density of states, per eV and atom and averaged over about 0.1 eV, is highest (0.54) at +0.85 eV. Within 1.5 eV of the Fermi level it is lowest (0.22) at +0.25 eV."]}, "run_times": {"this_property": ["Our DFT code, r²SCAN single point with density of states, 2 runs (9 atoms, 320 k-points, 1,568-point k-mesh for the density of states): 6 to 11 s each on 16 vCPUs (AMD EPYC).", "Of these, the runs added for the analysis of the shells (methods run: r²SCAN) used 96 vCPU-seconds.", "Of these, the runs added for the analysis of the Fermi level (methods run: r²SCAN) used 2.9 vCPU-minutes.", "A calculation may also rest on runs that weren't added for it."]}}